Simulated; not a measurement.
{"material": "amorphous B₀.₇La₀.₃O₁.₀₉N₀.₂₇ on GaN", "family": "amorphous insulators on GaN and silicon carbide", "design": {"channel": "GaN", "host": "B", "guest": "La", "share": 0.3, "nitrogen": 0.2}, "what": "one periodic stack of amorphous B₀.₇La₀.₃O₁.₀₉N₀.₂₇ and GaN(0001), with two interfaces", "formula": "Ga120La16B38H18N136O66", "method": "Quenched from the melt with the learned potential PET-MAD, and partly relaxed in r²SCAN with the channel's inner planes held. The barriers use this stack's line-up, HSE06 edges for the channel, and dielectric-dependent PBE0 edges for the vibrating glass. The channel is two mirrored halves, whose backs are capped with hydrogen and face each other across a gap.", "check_against_measurements": {"summary": "Barriers for holes were compared with 18 photoemission values from three groups, mostly of simple oxides on GaN. A change of insulator within one group's values was 0.63 eV off, against 1.03 eV for predicting no change, but among the metal oxides alone it was hardly better than predicting no change. Barriers for electrons failed the same check (1.6 eV off, no better than no change), and oxynitrides, the interface's own dipole and the other properties are unchecked.", "properties": {"barrier for holes": {"bar": "missed, with an error in a change of 0.63 eV, where 0.5 was allowed and predicting no change gives 1.03", "least_change_taken_as_resolved": "0.65 eV"}}, "failed": {"barrier for electrons": "an error in a change of 1.63 eV, against a bar of 0.50 and 1.60 for predicting no change"}}, "caveats": ["The hybrid's gaps of these glasses can miss those of real films by about 2 eV either way. Silica's is 9.9 eV against a measured 8.9 (Afanas'ev and Stesmans, 2000), and MgO's barriers on GaN are 2.3 eV for holes and 0.1 for electrons, against a measured 1.2 and 2.8 (Supardan and colleagues, 2019)."], "caution": "Some of these results are doubtful; see the notes after them.", "quench_ps": 13.8, "barriers_ev": {"electrons": 2.576, "holes": 0.627}, "r2scan_gap_at_one_k_point_ev": 1.107, "largest_force_left_ev_angstrom": 0.401, "structure_from_learned_potential": {"lattice_angstrom": [[9.567, 5.524, 0.0], [-9.567, 5.524, 0.0], [0.0, 0.0, 48.025]], "sites_fractional": [["Ga", 0.9896, 0.4881, 0.5863], ["Ga", 0.1666, 0.8319, 0.585], ["Ga", 0.0075, 0.9983, 0.5844], ["Ga", 0.1661, 0.3327, 0.5831], ["Ga", 0.3463, 0.6652, 0.5901], ["Ga", 0.3328, 0.1684, 0.5835], ["Ga", 0.5084, 0.4995, 0.5853], ["Ga", 0.6686, 0.8449, 0.583], ["Ga", 0.4994, 0.0017, 0.5811], ["Ga", 0.6693, 0.333, 0.5753], ["Ga", 0.8372, 0.673, 0.5851], ["Ga", 0.8384, 0.1687, 0.5834], ["N", 0.1684, 0.6593, 0.5764], ["N", 0.331, 0.0003, 0.5702], ["N", 0.1667, 0.1677, 0.5701], ["N", 0.3402, 0.5003, 0.573], ["N", 0.4941, 0.8313, 0.5706], ["N", 0.5025, 0.3339, 0.5694], ["N", 0.6678, 0.6723, 0.5724], ["N", 0.842, 0.0029, 0.5708], ["N", 0.6697, 0.1659, 0.569], ["N", 0.8346, 0.5042, 0.5701], ["N", 0.0026, 0.8316, 0.5701], ["N", 0.0006, 0.3346, 0.5698], ["Ga", 0.1678, 0.6655, 0.5321], ["Ga", 0.332, 1.0, 0.5299], ["Ga", 0.1659, 0.1665, 0.5299], ["Ga", 0.3346, 0.5009, 0.5312], ["Ga", 0.4981, 0.8315, 0.53], ["Ga", 0.4981, 0.3335, 0.5288], ["Ga", 0.667, 0.6672, 0.5309], ["Ga", 0.8353, 0.0004, 0.5301], ["Ga", 0.6673, 0.1649, 0.5284], ["Ga", 0.8362, 0.5032, 0.5293], ["Ga", 0.0005, 0.8335, 0.53], ["Ga", 0.0, 0.3338, 0.5298], ["N", 0.0, 0.5, 0.5168], ["N", 0.1667, 0.8333, 0.5168], ["N", 0.0, 0.0, 0.5168], ["N", 0.1667, 0.3333, 0.5168], ["N", 0.3333, 0.6667, 0.5168], ["N", 0.3333, 0.1667, 0.5168], ["N", 0.5, 0.5, 0.5168], ["N", 0.6667, 0.8333, 0.5168], ["N", 0.5, 0.0, 0.5168], ["N", 0.6667, 0.3333, 0.5168], ["N", 0.8333, 0.6667, 0.5168], ["N", 0.8333, 0.1667, 0.5168], ["Ga", 0.0, 0.5, 0.4761], ["Ga", 0.1667, 0.8333, 0.4761], ["Ga", 0.0, 0.0, 0.4761], ["Ga", 0.1667, 0.3333, 0.4761], ["Ga", 0.3333, 0.6667, 0.4761], ["Ga", 0.3333, 0.1667, 0.4761], ["Ga", 0.5, 0.5, 0.4761], ["Ga", 0.6667, 0.8333, 0.4761], ["Ga", 0.5, 0.0, 0.4761], ["Ga", 0.6667, 0.3333, 0.4761], ["Ga", 0.8333, 0.6667, 0.4761], ["Ga", 0.8333, 0.1667, 0.4761], ["N", 0.1667, 0.6667, 0.4627], ["N", 0.3333, 1.0, 0.4627], ["N", 0.1667, 0.1667, 0.4627], ["N", 0.3333, 0.5, 0.4627], ["N", 0.5, 0.8333, 0.4627], ["N", 0.5, 0.3333, 0.4627], ["N", 0.6667, 0.6667, 0.4627], ["N", 0.8333, 1.0, 0.4627], ["N", 0.6667, 0.1667, 0.4627], ["N", 0.8333, 0.5, 0.4627], ["N", 0.0, 0.8333, 0.4627], ["N", 1.0, 0.3333, 0.4627], ["Ga", 0.1667, 0.6667, 0.422], ["Ga", 0.3333, 1.0, 0.422], ["Ga", 0.1667, 0.1667, 0.422], ["Ga", 0.3333, 0.5, 0.422], ["Ga", 0.5, 0.8333, 0.422], ["Ga", 0.5, 0.3333, 0.422], ["Ga", 0.6667, 0.6667, 0.422], ["Ga", 0.8333, 1.0, 0.422], ["Ga", 0.6667, 0.1667, 0.422], ["Ga", 0.8333, 0.5, 0.422], ["Ga", 0.0, 0.8333, 0.422], ["Ga", 1.0, 0.3333, 0.422], ["N", 0.0, 0.5, 0.4087], ["N", 0.1667, 0.8333, 0.4087], ["N", 0.0, 0.0, 0.4087], ["N", 0.1667, 0.3333, 0.4087], ["N", 0.3333, 0.6667, 0.4087], ["N", 0.3333, 0.1667, 0.4087], ["N", 0.5, 0.5, 0.4087], ["N", 0.6667, 0.8333, 0.4087], ["N", 0.5, 0.0, 0.4087], ["N", 0.6667, 0.3333, 0.4087], ["N", 0.8333, 0.6667, 0.4087], ["N", 0.8333, 0.1667, 0.4087], ["Ga", 0.0, 0.5, 0.3679], ["Ga", 0.1667, 0.8333, 0.3679], ["Ga", 0.0, 0.0, 0.3679], ["Ga", 0.1667, 0.3333, 0.3679], ["Ga", 0.3333, 0.6667, 0.3679], ["Ga", 0.3333, 0.1667, 0.3679], ["Ga", 0.5, 0.5, 0.3679], ["Ga", 0.6667, 0.8333, 0.3679], ["Ga", 0.5, 0.0, 0.3679], ["Ga", 0.6667, 0.3333, 0.3679], ["Ga", 0.8333, 0.6667, 0.3679], ["Ga", 0.8333, 0.1667, 0.3679], ["N", 0.1667, 0.6667, 0.3546], ["N", 0.3333, 1.0, 0.3546], ["N", 0.1667, 0.1667, 0.3546], ["N", 0.3333, 0.5, 0.3546], ["N", 0.5, 0.8333, 0.3546], ["N", 0.5, 0.3333, 0.3546], ["N", 0.6667, 0.6667, 0.3546], ["N", 0.8333, 1.0, 0.3546], ["N", 0.6667, 0.1667, 0.3546], ["N", 0.8333, 0.5, 0.3546], ["N", 0.0, 0.8333, 0.3546], ["N", 1.0, 0.3333, 0.3546], ["H", 0.3333, 1.0, 0.3333], ["H", 0.1667, 0.1667, 0.3333], ["H", 0.3333, 0.5, 0.3333], ["H", 0.5, 0.8333, 0.3333], ["H", 0.6667, 0.6667, 0.3333], ["H", 0.6667, 0.1667, 0.3333], ["H", 0.8333, 0.5, 0.3333], ["H", 0.0, 0.8333, 0.3333], ["H", 1.0, 0.3333, 0.3333], ["Ga", 0.9995, 0.4958, 0.9965], ["Ga", 0.1703, 0.8279, 0.0015], ["Ga", 0.0004, 0.9984, 0.0014], ["Ga", 0.1624, 0.3219, 0.0008], ["Ga", 0.3277, 0.6554, 0.0001], ["Ga", 0.3256, 0.1622, 0.0027], ["Ga", 0.5053, 0.5042, 0.9954], ["Ga", 0.6708, 0.8361, 0.0013], ["Ga", 0.4988, 0.003, 0.0034], ["Ga", 0.6684, 0.3307, 0.0004], ["Ga", 0.8289, 0.6617, 0.0028], ["Ga", 0.8303, 0.1607, 0.9985], ["N", 0.1637, 0.6582, 0.0137], ["N", 0.3312, 0.9987, 0.0148], ["N", 0.1626, 0.1615, 0.0162], ["N", 0.3351, 0.4913, 0.0119], ["N", 0.497, 0.8308, 0.0121], ["N", 0.5007, 0.3339, 0.0108], ["N", 0.6631, 0.6655, 0.0135], ["N", 0.8359, 0.0009, 0.0142], ["N", 0.6681, 0.1669, 0.0148], ["N", 0.8337, 0.4958, 0.0128], ["N", 0.9998, 0.8288, 0.0129], ["N", 0.9966, 0.3285, 0.0119], ["Ga", 0.1657, 0.6645, 0.054], ["Ga", 0.3328, 0.9998, 0.0551], ["Ga", 0.1658, 0.1664, 0.0556], ["Ga", 0.3341, 0.4983, 0.0533], ["Ga", 0.4992, 0.8324, 0.0539], ["Ga", 0.5008, 0.3347, 0.0532], ["Ga", 0.6652, 0.6659, 0.0542], ["Ga", 0.8343, 0.0013, 0.0545], ["Ga", 0.6681, 0.1674, 0.0548], ["Ga", 0.8344, 0.4988, 0.0539], ["Ga", 0.0005, 0.8334, 0.0542], ["Ga", 0.9992, 0.3329, 0.0531], ["N", 0.0, 0.5, 0.0674], ["N", 0.1667, 0.8333, 0.0674], ["N", 0.0, 0.0, 0.0674], ["N", 0.1667, 0.3333, 0.0674], ["N", 0.3333, 0.6667, 0.0674], ["N", 0.3333, 0.1667, 0.0674], ["N", 0.5, 0.5, 0.0674], ["N", 0.6667, 0.8333, 0.0674], ["N", 0.5, 0.0, 0.0674], ["N", 0.6667, 0.3333, 0.0674], ["N", 0.8333, 0.6667, 0.0674], ["N", 0.8333, 0.1667, 0.0674], ["Ga", 0.0, 0.5, 0.1082], ["Ga", 0.1667, 0.8333, 0.1082], ["Ga", 0.0, 0.0, 0.1082], ["Ga", 0.1667, 0.3333, 0.1082], ["Ga", 0.3333, 0.6667, 0.1082], ["Ga", 0.3333, 0.1667, 0.1082], ["Ga", 0.5, 0.5, 0.1082], ["Ga", 0.6667, 0.8333, 0.1082], ["Ga", 0.5, 0.0, 0.1082], ["Ga", 0.6667, 0.3333, 0.1082], ["Ga", 0.8333, 0.6667, 0.1082], ["Ga", 0.8333, 0.1667, 0.1082], ["N", 0.1667, 0.6667, 0.1215], ["N", 0.3333, 1.0, 0.1215], ["N", 0.1667, 0.1667, 0.1215], ["N", 0.3333, 0.5, 0.1215], ["N", 0.5, 0.8333, 0.1215], ["N", 0.5, 0.3333, 0.1215], ["N", 0.6667, 0.6667, 0.1215], ["N", 0.8333, 1.0, 0.1215], ["N", 0.6667, 0.1667, 0.1215], ["N", 0.8333, 0.5, 0.1215], ["N", 0.0, 0.8333, 0.1215], ["N", 1.0, 0.3333, 0.1215], ["Ga", 0.1667, 0.6667, 0.1622], ["Ga", 0.3333, 1.0, 0.1622], ["Ga", 0.1667, 0.1667, 0.1622], ["Ga", 0.3333, 0.5, 0.1622], ["Ga", 0.5, 0.8333, 0.1622], ["Ga", 0.5, 0.3333, 0.1622], ["Ga", 0.6667, 0.6667, 0.1622], ["Ga", 0.8333, 1.0, 0.1622], ["Ga", 0.6667, 0.1667, 0.1622], ["Ga", 0.8333, 0.5, 0.1622], ["Ga", 0.0, 0.8333, 0.1622], ["Ga", 1.0, 0.3333, 0.1622], ["N", 0.0, 0.5, 0.1756], ["N", 0.1667, 0.8333, 0.1756], ["N", 0.0, 0.0, 0.1756], ["N", 0.1667, 0.3333, 0.1756], ["N", 0.3333, 0.6667, 0.1756], ["N", 0.3333, 0.1667, 0.1756], ["N", 0.5, 0.5, 0.1756], ["N", 0.6667, 0.8333, 0.1756], ["N", 0.5, 0.0, 0.1756], ["N", 0.6667, 0.3333, 0.1756], ["N", 0.8333, 0.6667, 0.1756], ["N", 0.8333, 0.1667, 0.1756], ["Ga", 0.0, 0.5, 0.2163], ["Ga", 0.1667, 0.8333, 0.2163], ["Ga", 0.0, 0.0, 0.2163], ["Ga", 0.1667, 0.3333, 0.2163], ["Ga", 0.3333, 0.6667, 0.2163], ["Ga", 0.3333, 0.1667, 0.2163], ["Ga", 0.5, 0.5, 0.2163], ["Ga", 0.6667, 0.8333, 0.2163], ["Ga", 0.5, 0.0, 0.2163], ["Ga", 0.6667, 0.3333, 0.2163], ["Ga", 0.8333, 0.6667, 0.2163], ["Ga", 0.8333, 0.1667, 0.2163], ["N", 0.1667, 0.6667, 0.2296], ["N", 0.3333, 1.0, 0.2296], ["N", 0.1667, 0.1667, 0.2296], ["N", 0.3333, 0.5, 0.2296], ["N", 0.5, 0.8333, 0.2296], ["N", 0.5, 0.3333, 0.2296], ["N", 0.6667, 0.6667, 0.2296], ["N", 0.8333, 1.0, 0.2296], ["N", 0.6667, 0.1667, 0.2296], ["N", 0.8333, 0.5, 0.2296], ["N", 0.0, 0.8333, 0.2296], ["N", 1.0, 0.3333, 0.2296], ["H", 0.3333, 1.0, 0.2509], ["H", 0.1667, 0.1667, 0.2509], ["H", 0.3333, 0.5, 0.2509], ["H", 0.5, 0.8333, 0.2509], ["H", 0.6667, 0.6667, 0.2509], ["H", 0.6667, 0.1667, 0.2509], ["H", 0.8333, 0.5, 0.2509], ["H", 0.0, 0.8333, 0.2509], ["H", 1.0, 0.3333, 0.2509], ["La", 0.2376, 0.9805, 0.8342], ["O", 0.1402, 0.2694, 0.9631], ["O", 0.3969, 0.5105, 0.7121], ["La", 0.148, 0.4475, 0.933], ["O", 0.2249, 0.0383, 0.6571], ["N", 0.4228, 0.6781, 0.6299], ["O", 0.3976, 0.4433, 0.9145], ["B", 0.9266, 0.7981, 0.6908], ["O", 0.1959, 0.8269, 0.9638], ["La", 0.3805, 0.352, 0.8621], ["O", 0.6119, 0.5109, 0.7994], ["B", 0.4359, 0.9371, 0.803], ["B", 0.6502, 0.1565, 0.9601], ["O", 0.3322, 0.9996, 0.9159], ["O", 0.7584, 0.2842, 0.6592], ["N", 0.8185, 0.1628, 0.6225], ["B", 0.4946, 0.754, 0.8026], ["O", 0.0019, 0.6625, 0.8969], ["O", 0.065, 0.4564, 0.738], ["B", 0.1264, 0.3857, 0.7486], ["N", 0.8286, 0.0061, 0.6589], ["B", 0.5672, 0.7813, 0.6367], ["B", 0.1648, 0.34, 0.6461], ["O", 0.7178, 0.7206, 0.7389], ["O", 0.5455, 0.4687, 0.6235], ["O", 0.5894, 0.7067, 0.8066], ["B", 0.2283, 0.5618, 0.7893], ["N", 0.448, 0.2869, 0.6636], ["B", 0.7645, 0.0247, 0.6329], ["B", 0.9632, 0.1161, 0.6621], ["O", 0.0189, 0.7674, 0.687], ["O", 0.4533, 0.7341, 0.726], ["La", 0.0188, 0.8132, 0.9383], ["N", 0.5575, 0.5289, 0.9546], ["O", 0.5798, 0.5695, 0.8463], ["O", 0.4595, 0.0688, 0.8067], ["B", 0.8343, 0.5228, 0.7246], ["La", 0.8199, 0.737, 0.8711], ["B", 0.1452, 0.1447, 0.9541], ["B", 0.7601, 0.8677, 0.6703], ["B", 0.7036, 0.5897, 0.9459], ["O", 0.0032, 0.4858, 0.9586], ["O", 0.4719, 0.9839, 0.6676], ["N", 0.5297, 0.8898, 0.8092], ["La", 0.7415, 0.0252, 0.8437], ["B", 0.1426, 0.9614, 0.6325], ["O", 0.3779, 0.6549, 0.7869], ["B", 0.0244, 0.2927, 0.8744], ["B", 0.7415, 0.8135, 0.7198], ["O", 0.5039, 0.0608, 0.6179], ["B", 0.4556, 0.3409, 0.6349], ["N", 0.9261, 0.5675, 0.7447], ["N", 0.1662, 0.382, 0.8611], ["O", 0.2294, 0.821, 0.7486], ["N", 0.6581, 0.8991, 0.62], ["La", 0.44, 0.2494, 0.9322], ["B", 0.6241, 0.82, 0.9079], ["La", 0.2824, 0.2667, 0.7039], ["B", 0.3534, 0.5971, 0.6547], ["O", 0.6787, 0.837, 0.8825], ["O", 0.209, 0.1193, 0.8763], ["O", 0.9885, 0.3606, 0.8943], ["O", 0.1192, 0.2696, 0.7383], ["La", 0.7576, 0.5053, 0.6518], ["N", 0.3479, 0.2203, 0.6206], ["B", 0.909, 0.5491, 0.833], ["N", 0.7565, 0.1168, 0.9603], ["B", 0.9498, 0.9799, 0.815], ["O", 0.1678, 0.1525, 0.9231], ["O", 0.0485, 0.9941, 0.6222], ["O", 0.2196, 0.6741, 0.9061], ["B", 0.0579, 0.5712, 0.8094], ["O", 0.7379, 0.5911, 0.9182], ["B", 0.8256, 0.285, 0.6351], ["O", 0.0393, 0.6702, 0.8279], ["O", 0.5099, 0.0529, 0.9641], ["B", 0.561, 0.1724, 0.8735], ["B", 0.335, 0.9707, 0.8883], ["B", 0.5955, 0.5922, 0.8185], ["O", 0.8159, 0.6492, 0.9641], ["O", 0.8896, 0.4148, 0.6209], ["O", 0.6702, 0.2918, 0.9599], ["O", 0.9423, 0.1609, 0.8674], ["O", 0.9296, 0.0872, 0.8073], ["O", 0.0641, 0.974, 0.8045], ["B", 0.1217, 0.0676, 0.8987], ["B", 0.5548, 0.8776, 0.7222], ["O", 0.8482, 0.6692, 0.6225], ["La", 0.5705, 0.2871, 0.7849], ["O", 0.2901, 0.8424, 0.7971], ["O", 0.6908, 0.9064, 0.7186], ["O", 0.3933, 0.3184, 0.7595], ["O", 0.3721, 0.6693, 0.68], ["B", 0.2166, 0.7691, 0.7737], ["N", 0.8241, 0.8291, 0.6934], ["N", 0.1703, 0.5352, 0.8186], ["O", 0.6492, 0.2745, 0.7455], ["O", 0.2109, 0.8469, 0.8781], ["O", 0.2782, 0.1547, 0.9655], ["O", 0.6474, 0.9415, 0.9228], ["O", 0.7029, 0.8666, 0.9636], ["O", 0.2776, 0.455, 0.6586], ["O", 0.6314, 0.7665, 0.6614], ["O", 0.8652, 0.887, 0.8353], ["B", 0.1422, 0.7198, 0.8927], ["O", 0.7517, 0.488, 0.7037], ["O", 0.2017, 0.4356, 0.7739], ["O", 0.3261, 0.2284, 0.8215], ["N", 0.0866, 0.2235, 0.6653], ["O", 0.5174, 0.9732, 0.7213], ["O", 0.0267, 0.013, 0.9629], ["O", 0.0054, 0.9369, 0.8993], ["O", 0.9103, 0.4576, 0.8132], ["B", 0.7094, 0.9759, 0.9499], ["La", 0.812, 0.4142, 0.8971], ["B", 0.4049, 0.6317, 0.7051], ["B", 0.333, 0.166, 0.6484], ["B", 0.4858, 0.0175, 0.6425], ["La", 0.5973, 0.2074, 0.7031], ["O", 0.5504, 0.2832, 0.8872], ["N", 0.1224, 0.6142, 0.7789], ["B", 0.0328, 0.5449, 0.7531], ["La", 0.276, 0.8829, 0.7034], ["O", 0.3193, 0.6291, 0.9622], ["La", 0.1761, 0.2037, 0.7854], ["La", 0.3834, 0.8308, 0.9388], ["O", 0.1328, 0.3459, 0.6198], ["O", 0.3482, 0.1042, 0.7119], ["O", 0.5322, 0.6918, 0.9201], ["O", 0.6943, 0.203, 0.8678], ["B", 0.1706, 0.4607, 0.8403], ["N", 0.4385, 0.0414, 0.8683], ["B", 0.4931, 0.5547, 0.9293], ["O", 0.818, 0.5262, 0.8535], ["O", 0.1797, 0.87, 0.6227], ["La", 0.5053, 0.5611, 0.7588]]}, "structure_after_r2scan": {"lattice_angstrom": [[9.567, 5.524, 0.0], [-9.567, 5.524, 0.0], [0.0, 0.0, 48.025]], "sites_fractional": [["Ga", 0.9902, 0.4893, 0.5864], ["Ga", 0.1662, 0.8337, 0.5854], ["Ga", 0.0074, 0.9995, 0.5844], ["Ga", 0.1664, 0.3339, 0.5837], ["Ga", 0.3466, 0.6663, 0.59], ["Ga", 0.3336, 0.1712, 0.5841], ["Ga", 0.5099, 0.5008, 0.5858], ["Ga", 0.6692, 0.8457, 0.5835], ["Ga", 0.4986, 0.0019, 0.5818], ["Ga", 0.6706, 0.3351, 0.5767], ["Ga", 0.8377, 0.6746, 0.5849], ["Ga", 0.8383, 0.1697, 0.5838], ["N", 0.1688, 0.6612, 0.5763], ["N", 0.3312, 0.0021, 0.5705], ["N", 0.1669, 0.1694, 0.5702], ["N", 0.341, 0.5009, 0.573], ["N", 0.4948, 0.8329, 0.5706], ["N", 0.5037, 0.3354, 0.5695], ["N", 0.668, 0.6735, 0.5722], ["N", 0.842, 0.0043, 0.5708], ["N", 0.6688, 0.1666, 0.5695], ["N", 0.8355, 0.5057, 0.57], ["N", 0.0035, 0.8337, 0.5698], ["N", 0.0004, 0.3351, 0.5698], ["Ga", 0.1677, 0.6657, 0.5324], ["Ga", 0.3321, 0.0003, 0.5303], ["Ga", 0.1659, 0.1669, 0.5302], ["Ga", 0.3347, 0.5009, 0.5315], ["Ga", 0.4981, 0.8319, 0.5303], ["Ga", 0.4986, 0.3336, 0.5292], ["Ga", 0.6668, 0.6674, 0.531], ["Ga", 0.8354, 0.0007, 0.5303], ["Ga", 0.6672, 0.1653, 0.529], ["Ga", 0.836, 0.5031, 0.5295], ["Ga", 0.0007, 0.8338, 0.5301], ["Ga", 0.0001, 0.3338, 0.53], ["N", 0.0, 0.5, 0.5168], ["N", 0.1667, 0.8333, 0.5168], ["N", 0.0, 0.0, 0.5168], ["N", 0.1667, 0.3333, 0.5168], ["N", 0.3333, 0.6667, 0.5168], ["N", 0.3333, 0.1667, 0.5168], ["N", 0.5, 0.5, 0.5168], ["N", 0.6667, 0.8333, 0.5168], ["N", 0.5, 0.0, 0.5168], ["N", 0.6667, 0.3333, 0.5168], ["N", 0.8333, 0.6667, 0.5168], ["N", 0.8333, 0.1667, 0.5168], ["Ga", 0.0, 0.5, 0.4761], ["Ga", 0.1667, 0.8333, 0.4761], ["Ga", 0.0, 0.0, 0.4761], ["Ga", 0.1667, 0.3333, 0.4761], ["Ga", 0.3333, 0.6667, 0.4761], ["Ga", 0.3333, 0.1667, 0.4761], ["Ga", 0.5, 0.5, 0.4761], ["Ga", 0.6667, 0.8333, 0.4761], ["Ga", 0.5, 0.0, 0.4761], ["Ga", 0.6667, 0.3333, 0.4761], ["Ga", 0.8333, 0.6667, 0.4761], ["Ga", 0.8333, 0.1667, 0.4761], ["N", 0.1667, 0.6667, 0.4627], ["N", 0.3333, 1.0, 0.4627], ["N", 0.1667, 0.1667, 0.4627], ["N", 0.3333, 0.5, 0.4627], ["N", 0.5, 0.8333, 0.4627], ["N", 0.5, 0.3333, 0.4627], ["N", 0.6667, 0.6667, 0.4627], ["N", 0.8333, 1.0, 0.4627], ["N", 0.6667, 0.1667, 0.4627], ["N", 0.8333, 0.5, 0.4627], ["N", 0.0, 0.8333, 0.4627], ["N", 1.0, 0.3333, 0.4627], ["Ga", 0.1667, 0.6667, 0.422], ["Ga", 0.3333, 1.0, 0.422], ["Ga", 0.1667, 0.1667, 0.422], ["Ga", 0.3333, 0.5, 0.422], ["Ga", 0.5, 0.8333, 0.422], ["Ga", 0.5, 0.3333, 0.422], ["Ga", 0.6667, 0.6667, 0.422], ["Ga", 0.8333, 1.0, 0.422], ["Ga", 0.6667, 0.1667, 0.422], ["Ga", 0.8333, 0.5, 0.422], ["Ga", 0.0, 0.8333, 0.422], ["Ga", 1.0, 0.3333, 0.422], ["N", 0.0, 0.5, 0.4087], ["N", 0.1667, 0.8333, 0.4087], ["N", 0.0, 0.0, 0.4087], ["N", 0.1667, 0.3333, 0.4087], ["N", 0.3333, 0.6667, 0.4087], ["N", 0.3333, 0.1667, 0.4087], ["N", 0.5, 0.5, 0.4087], ["N", 0.6667, 0.8333, 0.4087], ["N", 0.5, 0.0, 0.4087], ["N", 0.6667, 0.3333, 0.4087], ["N", 0.8333, 0.6667, 0.4087], ["N", 0.8333, 0.1667, 0.4087], ["Ga", 0.0, 0.5, 0.3679], ["Ga", 0.1667, 0.8333, 0.3679], ["Ga", 0.0, 0.0, 0.3679], ["Ga", 0.1667, 0.3333, 0.3679], ["Ga", 0.3333, 0.6667, 0.3679], ["Ga", 0.3333, 0.1667, 0.3679], ["Ga", 0.5, 0.5, 0.3679], ["Ga", 0.6667, 0.8333, 0.3679], ["Ga", 0.5, 0.0, 0.3679], ["Ga", 0.6667, 0.3333, 0.3679], ["Ga", 0.8333, 0.6667, 0.3679], ["Ga", 0.8333, 0.1667, 0.3679], ["N", 0.1667, 0.6667, 0.3546], ["N", 0.3333, 1.0, 0.3546], ["N", 0.1667, 0.1667, 0.3546], ["N", 0.3333, 0.5, 0.3546], ["N", 0.5, 0.8333, 0.3546], ["N", 0.5, 0.3333, 0.3546], ["N", 0.6667, 0.6667, 0.3546], ["N", 0.8333, 1.0, 0.3546], ["N", 0.6667, 0.1667, 0.3546], ["N", 0.8333, 0.5, 0.3546], ["N", 0.0, 0.8333, 0.3546], ["N", 1.0, 0.3333, 0.3546], ["H", 0.3333, 1.0, 0.3333], ["H", 0.1667, 0.1667, 0.3333], ["H", 0.3333, 0.5, 0.3333], ["H", 0.5, 0.8333, 0.3333], ["H", 0.6667, 0.6667, 0.3333], ["H", 0.6667, 0.1667, 0.3333], ["H", 0.8333, 0.5, 0.3333], ["H", 0.0, 0.8333, 0.3333], ["H", 1.0, 0.3333, 0.3333], ["Ga", 0.9989, 0.4983, 0.997], ["Ga", 0.1682, 0.8304, 0.0005], ["Ga", 0.0006, 0.0009, 0.0012], ["Ga", 0.1616, 0.3245, 0.0006], ["Ga", 0.3269, 0.6573, 0.9992], ["Ga", 0.3261, 0.1653, 0.0022], ["Ga", 0.5042, 0.5063, 0.9948], ["Ga", 0.6712, 0.8378, 0.0006], ["Ga", 0.498, 0.0041, 0.0031], ["Ga", 0.6671, 0.3324, 0.0], ["Ga", 0.8278, 0.6629, 0.0026], ["Ga", 0.8299, 0.1632, 0.9988], ["N", 0.1643, 0.6622, 0.0135], ["N", 0.3301, 0.0004, 0.0145], ["N", 0.1628, 0.1639, 0.0161], ["N", 0.3344, 0.4937, 0.0117], ["N", 0.4973, 0.8321, 0.0119], ["N", 0.5006, 0.3368, 0.011], ["N", 0.6622, 0.6671, 0.0134], ["N", 0.8359, 0.0028, 0.0142], ["N", 0.6668, 0.1687, 0.0149], ["N", 0.8324, 0.4972, 0.0129], ["N", 0.9986, 0.8306, 0.0129], ["N", 0.9964, 0.3308, 0.0124], ["Ga", 0.1659, 0.6652, 0.0537], ["Ga", 0.3325, 1.0, 0.0547], ["Ga", 0.1658, 0.1666, 0.0553], ["Ga", 0.3341, 0.4987, 0.053], ["Ga", 0.4992, 0.8324, 0.0536], ["Ga", 0.5008, 0.3352, 0.053], ["Ga", 0.6649, 0.6661, 0.0539], ["Ga", 0.8342, 0.0014, 0.0543], ["Ga", 0.6677, 0.1677, 0.0547], ["Ga", 0.834, 0.4989, 0.0538], ["Ga", 0.0003, 0.8335, 0.054], ["Ga", 0.9991, 0.333, 0.0532], ["N", 0.0, 0.5, 0.0674], ["N", 0.1667, 0.8333, 0.0674], ["N", 0.0, 0.0, 0.0674], ["N", 0.1667, 0.3333, 0.0674], ["N", 0.3333, 0.6667, 0.0674], ["N", 0.3333, 0.1667, 0.0674], ["N", 0.5, 0.5, 0.0674], ["N", 0.6667, 0.8333, 0.0674], ["N", 0.5, 0.0, 0.0674], ["N", 0.6667, 0.3333, 0.0674], ["N", 0.8333, 0.6667, 0.0674], ["N", 0.8333, 0.1667, 0.0674], ["Ga", 0.0, 0.5, 0.1082], ["Ga", 0.1667, 0.8333, 0.1082], ["Ga", 0.0, 0.0, 0.1082], ["Ga", 0.1667, 0.3333, 0.1082], ["Ga", 0.3333, 0.6667, 0.1082], ["Ga", 0.3333, 0.1667, 0.1082], ["Ga", 0.5, 0.5, 0.1082], ["Ga", 0.6667, 0.8333, 0.1082], ["Ga", 0.5, 0.0, 0.1082], ["Ga", 0.6667, 0.3333, 0.1082], ["Ga", 0.8333, 0.6667, 0.1082], ["Ga", 0.8333, 0.1667, 0.1082], ["N", 0.1667, 0.6667, 0.1215], ["N", 0.3333, 1.0, 0.1215], ["N", 0.1667, 0.1667, 0.1215], ["N", 0.3333, 0.5, 0.1215], ["N", 0.5, 0.8333, 0.1215], ["N", 0.5, 0.3333, 0.1215], ["N", 0.6667, 0.6667, 0.1215], ["N", 0.8333, 1.0, 0.1215], ["N", 0.6667, 0.1667, 0.1215], ["N", 0.8333, 0.5, 0.1215], ["N", 0.0, 0.8333, 0.1215], ["N", 1.0, 0.3333, 0.1215], ["Ga", 0.1667, 0.6667, 0.1622], ["Ga", 0.3333, 1.0, 0.1622], ["Ga", 0.1667, 0.1667, 0.1622], ["Ga", 0.3333, 0.5, 0.1622], ["Ga", 0.5, 0.8333, 0.1622], ["Ga", 0.5, 0.3333, 0.1622], ["Ga", 0.6667, 0.6667, 0.1622], ["Ga", 0.8333, 1.0, 0.1622], ["Ga", 0.6667, 0.1667, 0.1622], ["Ga", 0.8333, 0.5, 0.1622], ["Ga", 0.0, 0.8333, 0.1622], ["Ga", 1.0, 0.3333, 0.1622], ["N", 0.0, 0.5, 0.1756], ["N", 0.1667, 0.8333, 0.1756], ["N", 0.0, 0.0, 0.1756], ["N", 0.1667, 0.3333, 0.1756], ["N", 0.3333, 0.6667, 0.1756], ["N", 0.3333, 0.1667, 0.1756], ["N", 0.5, 0.5, 0.1756], ["N", 0.6667, 0.8333, 0.1756], ["N", 0.5, 0.0, 0.1756], ["N", 0.6667, 0.3333, 0.1756], ["N", 0.8333, 0.6667, 0.1756], ["N", 0.8333, 0.1667, 0.1756], ["Ga", 0.0, 0.5, 0.2163], ["Ga", 0.1667, 0.8333, 0.2163], ["Ga", 0.0, 0.0, 0.2163], ["Ga", 0.1667, 0.3333, 0.2163], ["Ga", 0.3333, 0.6667, 0.2163], ["Ga", 0.3333, 0.1667, 0.2163], ["Ga", 0.5, 0.5, 0.2163], ["Ga", 0.6667, 0.8333, 0.2163], ["Ga", 0.5, 0.0, 0.2163], ["Ga", 0.6667, 0.3333, 0.2163], ["Ga", 0.8333, 0.6667, 0.2163], ["Ga", 0.8333, 0.1667, 0.2163], ["N", 0.1667, 0.6667, 0.2296], ["N", 0.3333, 1.0, 0.2296], ["N", 0.1667, 0.1667, 0.2296], ["N", 0.3333, 0.5, 0.2296], ["N", 0.5, 0.8333, 0.2296], ["N", 0.5, 0.3333, 0.2296], ["N", 0.6667, 0.6667, 0.2296], ["N", 0.8333, 1.0, 0.2296], ["N", 0.6667, 0.1667, 0.2296], ["N", 0.8333, 0.5, 0.2296], ["N", 0.0, 0.8333, 0.2296], ["N", 1.0, 0.3333, 0.2296], ["H", 0.3333, 1.0, 0.2509], ["H", 0.1667, 0.1667, 0.2509], ["H", 0.3333, 0.5, 0.2509], ["H", 0.5, 0.8333, 0.2509], ["H", 0.6667, 0.6667, 0.2509], ["H", 0.6667, 0.1667, 0.2509], ["H", 0.8333, 0.5, 0.2509], ["H", 0.0, 0.8333, 0.2509], ["H", 1.0, 0.3333, 0.2509], ["La", 0.2223, 0.0103, 0.8333], ["O", 0.1341, 0.2735, 0.9631], ["O", 0.4003, 0.5543, 0.7117], ["La", 0.1377, 0.4509, 0.932], ["O", 0.2219, 0.044, 0.6568], ["N", 0.421, 0.6827, 0.6292], ["O", 0.3852, 0.4521, 0.9153], ["B", 0.9039, 0.8097, 0.6958], ["O", 0.1873, 0.8341, 0.9627], ["La", 0.366, 0.379, 0.8623], ["O", 0.5771, 0.5523, 0.8008], ["B", 0.4198, 0.9809, 0.7988], ["B", 0.6465, 0.1576, 0.9604], ["O", 0.3492, 0.0127, 0.9126], ["O", 0.7475, 0.2891, 0.658], ["N", 0.8171, 0.1669, 0.6228], ["B", 0.476, 0.7981, 0.8039], ["O", 0.9939, 0.6783, 0.8922], ["O", 0.0556, 0.4923, 0.7366], ["B", 0.117, 0.4238, 0.7476], ["N", 0.8223, 0.013, 0.6602], ["B", 0.5637, 0.7875, 0.637], ["B", 0.1613, 0.3491, 0.6462], ["O", 0.6945, 0.759, 0.7447], ["O", 0.5553, 0.4731, 0.6233], ["O", 0.5682, 0.7559, 0.8142], ["B", 0.2082, 0.5951, 0.7894], ["N", 0.4417, 0.295, 0.6638], ["B", 0.7626, 0.0289, 0.6335], ["B", 0.9569, 0.1248, 0.6626], ["O", 0.0016, 0.7917, 0.6886], ["O", 0.4184, 0.7718, 0.7226], ["La", 0.0074, 0.8139, 0.9369], ["N", 0.5548, 0.5358, 0.954], ["O", 0.5627, 0.5988, 0.849], ["O", 0.4395, 0.1123, 0.7997], ["B", 0.7776, 0.488, 0.7296], ["La", 0.8154, 0.7593, 0.8697], ["B", 0.1448, 0.1519, 0.9542], ["B", 0.7468, 0.8784, 0.6732], ["B", 0.7009, 0.5984, 0.9456], ["O", 0.001, 0.4886, 0.9595], ["O", 0.4639, 0.9988, 0.6696], ["N", 0.5177, 0.9393, 0.8054], ["La", 0.725, 0.0351, 0.8405], ["B", 0.1399, 0.9658, 0.6327], ["O", 0.3602, 0.6918, 0.7892], ["B", 0.0083, 0.3083, 0.8726], ["B", 0.7183, 0.8395, 0.7232], ["O", 0.4967, 0.0563, 0.6187], ["B", 0.4581, 0.3484, 0.635], ["N", 0.8955, 0.579, 0.7449], ["N", 0.151, 0.4114, 0.8609], ["O", 0.1984, 0.8573, 0.7492], ["N", 0.6584, 0.9026, 0.6202], ["La", 0.4336, 0.2546, 0.9299], ["B", 0.6189, 0.8298, 0.9084], ["La", 0.2821, 0.3058, 0.7041], ["B", 0.3456, 0.6059, 0.6539], ["O", 0.6743, 0.8542, 0.8831], ["O", 0.2036, 0.1394, 0.8763], ["O", 0.9689, 0.3631, 0.8947], ["O", 0.1157, 0.3093, 0.7374], ["La", 0.7751, 0.5261, 0.6534], ["N", 0.3457, 0.23, 0.6207], ["B", 0.8828, 0.5718, 0.8301], ["N", 0.7534, 0.1189, 0.9614], ["B", 0.9382, 0.9996, 0.8121], ["O", 0.1676, 0.1614, 0.9235], ["O", 0.0477, 0.0001, 0.6219], ["O", 0.2049, 0.6858, 0.9059], ["B", 0.0355, 0.5994, 0.8079], ["O", 0.7403, 0.6101, 0.918], ["B", 0.8201, 0.2887, 0.6349], ["O", 0.0113, 0.6956, 0.8262], ["O", 0.5068, 0.0508, 0.9643], ["B", 0.5512, 0.1922, 0.8694], ["B", 0.3384, 0.9834, 0.8845], ["B", 0.5698, 0.632, 0.8217], ["O", 0.8126, 0.6514, 0.9641], ["O", 0.8878, 0.419, 0.6206], ["O", 0.6624, 0.2911, 0.9601], ["O", 0.9301, 0.1807, 0.8631], ["O", 0.9046, 0.0973, 0.804], ["O", 0.058, 0.0058, 0.8011], ["B", 0.1193, 0.0808, 0.8988], ["B", 0.5339, 0.9114, 0.7226], ["O", 0.8533, 0.6806, 0.6221], ["La", 0.5641, 0.3391, 0.7845], ["O", 0.272, 0.8768, 0.7967], ["O", 0.6656, 0.9298, 0.7188], ["O", 0.3882, 0.3577, 0.7597], ["O", 0.3508, 0.6841, 0.6773], ["B", 0.1921, 0.8017, 0.7738], ["N", 0.8019, 0.8433, 0.6983], ["N", 0.1443, 0.5605, 0.8183], ["O", 0.6707, 0.3611, 0.7424], ["O", 0.212, 0.8609, 0.8756], ["O", 0.2815, 0.1681, 0.9653], ["O", 0.6389, 0.9475, 0.9243], ["O", 0.7099, 0.8717, 0.9631], ["O", 0.2744, 0.4638, 0.659], ["O", 0.62, 0.7775, 0.6632], ["O", 0.8652, 0.9064, 0.8333], ["B", 0.1359, 0.7351, 0.8903], ["O", 0.7439, 0.4957, 0.7019], ["O", 0.1922, 0.4745, 0.7732], ["O", 0.3102, 0.261, 0.8215], ["N", 0.0817, 0.2327, 0.6649], ["O", 0.5074, 0.0152, 0.7249], ["O", 0.0297, 0.0173, 0.9628], ["O", 0.0042, 0.9498, 0.8991], ["O", 0.8864, 0.4832, 0.8102], ["B", 0.708, 0.9803, 0.9505], ["La", 0.8031, 0.4313, 0.892], ["B", 0.3903, 0.6647, 0.7033], ["B", 0.3268, 0.1748, 0.6487], ["B", 0.4776, 0.0224, 0.644], ["La", 0.5849, 0.2315, 0.7007], ["O", 0.5404, 0.2991, 0.8847], ["N", 0.1042, 0.6465, 0.7783], ["B", 0.0094, 0.5731, 0.7523], ["La", 0.259, 0.9115, 0.7051], ["O", 0.3162, 0.6333, 0.9614], ["La", 0.1633, 0.2363, 0.7846], ["La", 0.3755, 0.8356, 0.9376], ["O", 0.1329, 0.3604, 0.6197], ["O", 0.3395, 0.1374, 0.712], ["O", 0.5285, 0.6997, 0.92], ["O", 0.6848, 0.225, 0.863], ["B", 0.1488, 0.4874, 0.84], ["N", 0.4303, 0.0619, 0.8632], ["B", 0.4859, 0.5629, 0.9296], ["O", 0.7889, 0.5422, 0.8504], ["O", 0.176, 0.8731, 0.6229], ["La", 0.4777, 0.5995, 0.7602]]}, "definitions": "The barrier for holes is the channel's valence edge less the insulator's, and that for electrons is the insulator's conduction edge less the channel's. By our own rule, the glass's valence edge passes over one filled level for every 20 anions, which in oxides usually puts it 0.2 to 0.7 eV under the highest, and with nitrogen can put it further. Its conduction edge passes over up to as many empty levels that are spread over fewer than ten atoms.", "notes_on_the_results": {"known_limit": "Against 12 measured cases on GaN and SiC, ten of this method's conduction edges were within about 0.8 eV, as often high as low. MgO's was about 3 eV too low, and that of an oxide of Al and Ti 1.5 eV too high. So a change in the barrier for electrons between insulators was no better than predicting none. "}, "run_times": ["r²SCAN and HSE06 on the channel's crystal (4 atoms): 11 s on 16 vCPUs (Intel Xeon).", "melt, quench and vibrations of the glass with PET-MAD, 6 runs (118 atoms): 1,949 to 2,752 s each on 4 vCPUs (AMD EPYC).", "r²SCAN relaxation of the glass in the DFT code, 6 runs (118 atoms): 294 to 1,319 s each on 16 vCPUs (AMD EPYC, Intel Xeon).", "levels of the glass in the DFT code, once with HSE06 and twice with dielectric-dependent PBE0, 6 runs (118 atoms): 218 to 695 s each on 16 vCPUs (AMD EPYC, Intel Xeon).", "melt and quench of the insulator on the channel with PET-MAD, 10 runs (304 atoms): 1,348 to 1,981 s each on 16 vCPUs (AMD EPYC).", "r²SCAN relaxation of the stack in the DFT code, 10 runs (394 atoms): 494 to 1,292 s each on 16 vCPUs (AMD EPYC, Intel Xeon)."]}